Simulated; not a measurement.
{"formula": "NaTa3O8", "space_group": "Ibam", "property": "point defect", "of": {"defect": "Gd on Na's site"}, "method": {"name": "HSE06 supercell at one k-point, with the atoms held where r²SCAN left them after a search in PBEsol, and corrected for its size, with the 4f electrons of Gd held in the core, as many as Gd³⁺ has", "program": "VASP 6.6.1, with our DFT code for the band gap and the permittivities, and pydefect 0.10.1 for the correction", "known_error": "This sort of defect wasn't checked systematically, but donors' levels deeper than 0.1 eV were 0.3 eV from measured ones on average, and anion vacancies' 0.5 eV; any level at which the 4f shell of Gd gains or loses an electron is missing, and so is any charge that needs one."}, "notes": ["Charges from +2 to 0 were calculated, in a supercell of 96 atoms whose images lie 10.1 Å apart. There, at one mean-value k-point, away from Γ, VASP relaxed ten defect structures with PBEsol, and then, with r²SCAN, the best at each charge that the defect held. A relaxation stops, often at its first step in the second functional, once it is predicted to gain under 4 meV more in the first or 8 meV in the second, and that gain is counted. One that runs out of steps may have up to 50 meV left. The size correction (after Kumagai and Oba) uses a static permittivity of 22 to 74 by axis.", "Only the nearest neighbours are listed, so longer bonds may be left out.", "A shallow level's depth isn't the hybrid's own, since the model takes its mass and permittivity from the study in r²SCAN. In such a compound of Ta, HSE06's gap may be too wide as well as too narrow, and the levels' depths err with it.", "The remaining notes are on the crystal's structure and ground state.", "A real form can lie above another if it is made at high pressure or temperature. DFT can also misrank two forms, as r²SCAN puts rutile above anatase, and hcp Co above bcc.", "In a wide-gap oxide of Ti, V, Nb, Ta, Mo or W, the gap in r²SCAN is typically 0 to 15% below the measured edge of absorption, by our tests."], "caution": "Some of these results are doubtful; see the notes after them.", "values": {"host_band_gap_eV": 4.23, "stable_charges": [2, 1, 0], "further_charges_may_be_stable": true, "transition_levels": [{"charges": "+2/+1", "above_valence_band_eV": 4.19, "below_conduction_band_eV": 0.04, "kind": "shallow donor"}, {"charges": "+1/0", "above_valence_band_eV": 4.22, "below_conduction_band_eV": 0.01, "kind": "shallow donor"}]}, "structure": {"cell": {"a": 7.244, "b": 10.411, "c": 7.024}, "sites": [["Na", "4a", 0, 0, 0.25], ["Ta", "4b", 0.5, 0, 0.25], ["Ta", "8j", 0.2395, 0.2628, 0], ["O", "8j", 0.0112, 0.8272, 0], ["O", "8j", 0.115, 0.4298, 0], ["O", "16k", 0.1947, 0.358, 0.2968]], "relaxed_in": "r²SCAN", "starting_structure": "a measured one from the Crystallography Open Database"}, "ground_state": {"method": "r²SCAN", "program": "our DFT code", "energy_above_hull_meV_per_atom": 8, "magnetic_order": "none"}, "notes_on_the_results": {"notes": ["VASP then ran HSE06 on two of the defect's structures and on the perfect cell, with the atoms held. Those are the states that were stable in r²SCAN or might become so, and the hybrid hasn't tested any other charge. The valence-band top is the perfect cell's highest level, moved by r²SCAN's step from its k-point to the true top, and the gap of 4.2 eV is HSE06's by our DFT code. These values leave out spin–orbit coupling, which hardly changes the ground state's gap.", "As the Fermi level rises through the gap, the defect's charge goes from +2 to +1, then 0. (+2/+1) is shallow: no deeper state of its electron was found, and a hydrogen-like model with a calculated band mass of 1.1 free-electron masses binds it by roughly 0.043 eV. (+1/0) is shallow: no deeper state of its electron was found, and a hydrogen-like model with a calculated band mass of 1.1 free-electron masses binds it by roughly 0.011 eV. No negative state was found to be stable in the gap.", "Counting from the valence-band top, the study from r²SCAN's energies, in the same gap, has (+2/+1) shallow, about 0.043 eV from the conduction-band bottom by a hydrogen-like model; (+1/0) shallow, about 0.011 eV from the conduction-band bottom by a hydrogen-like model.", "At a charge of +2, it has 8 O at 2.40 to 2.52 Å, where Na had 8 O at 2.52 to 2.68 Å.", "In HSE06 some of the charge is in a band at a charge of +1, so that state is left out.", "The 4f electrons of Gd are held in the core, so any band edge, level or trapping that they would bring is left out. No run was made at a negative charge, since the search stops where PBEsol shows no level of the defect's own for more electrons, so such a state isn't ruled out.", "These further numbers aren't settled. A state at a charge of +1 isn't counted, since some of the charge is in a band. If it is counted, then by HSE06's own states, at +2 and +1, (+2/+1) lies 0.06 eV below the conduction-band bottom. The energy of so spread an electron depends on the cell. At its one k-point, the perfect crystal's lowest empty level lies 0.11 eV above the conduction-band bottom, and the electron gains up to 0.12 eV by exchange with itself.", "The remaining notes are on the crystal's structure and ground state.", "The crystal lies 8 meV per atom above another structure of this formula, one built by analogy with a form of LiTa₃O₈, in space group C2/c."]}, "run_times": {"this_property": ["Our DFT code, r²SCAN single point (24 atoms, 48 k-points): 17 s on 4 vCPUs (Intel Xeon Platinum 8488C).", "Our DFT code, HSE06 single point with band energies (24 atoms, 3×3×3 k-mesh, bands at 3 k-points): 69 s on 16 vCPUs (Intel Xeon).", "Our DFT code, r²SCAN single point with band energies (24 atoms, 4×4×4 k-mesh, bands at 4 k-points): 18 s on 4 vCPUs (Intel Xeon).", "Our DFT code, r²SCAN DFPT Γ-point phonons, permittivity and Born charges with their ground state (24 atoms, 48 k-points, further k-points of its own for the field's response): 2.7 min on 4 vCPUs (Intel Xeon 6975P-C).", "pydefect, finite-size charge corrections, 10 runs: 2 to 3 s each on 4 vCPUs (AMD EPYC), summing to 27 s.", "Its runs, timed or not, include those on the perfect crystal, and the semilocal search for the defect's structures."]}}